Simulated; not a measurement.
{"formula": "PrFe2", "space_group": "Fd-3m", "property": "optical response and colour of a metal", "method": {"name": "r²SCAN", "program": "our DFT code", "known_error": "In our tests on 21 metals, its reflectance near 633 nm missed the measured one by 4 percentage points in the median, but by 19 to 28 in copper, TiN and AuAl₂, and in an earlier test by 38 in VN."}, "notes": ["The spectrum is that of independent particles, without local fields or spin–orbit coupling. The free electrons' damping isn't calculated, but taken as 0.1 eV. The transitions between bands are smeared by 0.1 eV, and their lifetimes, which would smooth peaks and dips, are left out.", "A reflectance is a flat surface's at normal incidence, and the colour is that of its mirror reflection in daylight. They and ε are means over polarisations. The film is free-standing and has that mean ε, and the sunlight is AM1.5G. The sphere is far smaller than the wavelength, and a value for a range is a mean over photon energy. The dip is the lowest clear local minimum from 390 to 750 nm, and its place is only rough.", "These are the figures of the magnetic order that is given, and can change much with that order. The plasma energy and colour can be far off if the moments are false. The 4f electrons of Pr are held in the core, so every transition from or to them is missing.", "The lowest plasmon is taken as the first energy at which ε₁ rises through zero with an ε₂ under 2, or under 5 if that zero is sharp. The strongest peak of energy loss can lie far higher. Over 8 eV ε₁ often grazes zero, so the plasmon can be many eV wide, and another zero could have counted. Its energy hasn't been tested against measurement.", "The remaining notes are on the crystal's structure and ground state.", "A real form can lie above another if it is made at high pressure or temperature. DFT can also misrank two forms, as r²SCAN puts rutile above anatase, and hcp Co above bcc.", "Pr is calculated as trivalent, with its 4f electrons held in the core, so their moment and levels are left out. Its PAW file is pslibrary's, regenerated with an added f projector that was set by agreement with VASP.", "r²SCAN puts the magnetic metals Cr, Fe and Co too low in energy beside many of their compounds, so one that has been made can seem unstable, most of all where that element is among its competing phases.", "r²SCAN can give a metal moments that are too large, or that the real one lacks, and can choose the wrong order."], "caution": "The crystal's structure or ground state is in some doubt; see the notes after the results.", "structure": {"origin_choice": 2, "cell": {"a": 7.542}, "sites": [["Pr", "8a", 0.125, 0.125, 0.125], ["Fe", "16d", 0.5, 0.5, 0.5]], "relaxed_in": "r²SCAN", "starting_structure": "a calculated one from the Materials Project"}, "values": {"unscreened_plasma_energy_of_free_electrons_eV": 3.21, "lowest_plasmon_eV": 13.43, "interband_onset_eV": null, "reflectance_percent": {"450 nm": 54, "550 nm": 57, "633 nm": 61, "650 nm": 60}, "permittivity_at_633_nm": {"ε1": -3.8, "ε2": 28}, "dip_in_reflectance": {"wavelength_nm": 510, "reflectance_percent": 53}, "interband_ε2": {"0.5 eV": 60, "0.75 eV": 50, "1 eV": 52, "1.25 eV": 42, "1.5 eV": 32, "2 eV": 27, "3 eV": 16, "5 eV": 6.6}, "plasmonic_quality_−ε1/ε2_at_633_nm": 0.14, "colour_CIELAB": {"L*": 81, "a*": 4, "b*": 4, "C*": 6}, "sunlight_absorbed_by_an_opaque_piece_percent": 38, "daylight_through_a_10_nm_film_percent": 22, "absorption_of_a_small_sphere_in_water_um2_per_um3": {"400 to 700 nm": 14, "700 to 1350 nm": 4.0}, "mean_interband_ε2_from_800_to_2500_nm": 46}, "ground_state": {"method": "r²SCAN", "program": "our DFT code", "energy_above_hull_meV_per_atom": 221, "magnetic_order_without_4f_moments": "ferromagnetic"}, "notes_on_the_results": {"notes": ["The mean ε₁ first rises through zero at 0.61 eV, but with an ε₂ of 54 that is too damped to count as a plasmon. The lowest zero that is sharp, or has little loss, is the plasmon at 13.43 eV.", "The mean ε₂ of the transitions between bands is already over 1 at 0.3 eV, the lowest energy that is looked at, so no onset is given. A clear window, in which it stays under 1 just above the plasmon, is looked for only where the plasmon lies under 5 eV.", "The absorption of a small sphere of it in water has no strong, clear peak between 0.5 and 5 eV, but rises to 80 μm² per μm³ by 5 eV. The sphere's plasmon needs ε₁ near −3.5 and a small ε₂.", "The remaining notes are on the crystal's structure and ground state.", "Another structure of this formula, one built by analogy with a form of TbFe₂, in space group P6_3/mmc, lies 30 meV per atom below the crystal."]}, "run_times": {"this_property": ["Our DFT code, r²SCAN single point with independent-particle optics (6 atoms, 1,024 k-points, 63 empty bands, spin-polarised): 3.8 min on 4 vCPUs (AMD EPYC)."]}}